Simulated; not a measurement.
{"formula": "RbGdO2", "space_group": "R-3m", "property": "effective masses", "method": {"name": "r²SCAN without spin–orbit coupling or phonons, as the bare bands' conductivity masses, averaged over each edge's carriers at 300 K", "program": "The DFT code and BoltzTraP2 26.3.1", "known_error": "We have no test on magnets or on bands as narrow as its holes', whose masses depend strongly on the functional, and whose real carriers often hop as small polarons."}, "notes": ["A carrier's mass is the harmonic mean over directions.", "The distance to the next band is the least at one k-point, among the states within 0.1 eV of the edge.", "The masses are averaged over magnetic domains.", "Spin–orbit coupling on its heavy atoms can change the masses markedly.", "The moments are held in their order, which a real crystal may have lost at 300 K. Another order, even of nearly the same energy, can halve or double a heavy mass.", "The remaining notes are on the crystal's structure and ground state.", "The gap in r²SCAN is typically 20 to 30% too narrow, by our tests.", "r²SCAN can choose the wrong magnetic order, or give one to a crystal that really has none."], "structure": {"cell": {"a": 3.542, "c": 19.568}, "sites": [["Rb", "3a", 0, 0, 0], ["Gd", "3b", 0, 0, 0.5], ["O", "6c", 0, 0, 0.2261]], "relaxed_in": "r²SCAN", "starting_structure": "a measured one from the Crystallography Open Database"}, "values": {"electron_mass_mₑ": 0.65, "electron_masses_by_direction_mₑ": {"in the ab plane": 0.63, "along c": 0.69}, "electron_density_of_states_mass_mₑ": 1.3, "effective_density_of_conduction_states_at_300_K_per_cm3": 3.8e+19, "distance_to_the_next_conduction_band_of_its_spin_eV": 0.59, "hole_mass_mₑ": 4.4, "hole_masses_by_direction_mₑ": {"in the ab plane": 3.2, "along c": 19}, "hole_density_of_states_mass_mₑ": 8.9, "effective_density_of_valence_states_at_300_K_per_cm3": 6.6e+20, "distance_to_the_next_valence_band_of_its_spin_eV": 0.0}, "ground_state": {"method": "r²SCAN", "program": "dft", "energy_above_hull_meV_per_atom": 0, "magnetic_order": "antiferromagnetic"}, "notes_on_the_results": {"notes": ["The magnetic cell is twice as large as the crystal's primitive cell. That folds the bands, so the next band can be the same one, brought from another wavevector."]}, "run_times": {"this_property": ["r²SCAN single point with band energies, 6 runs (8 atoms, 392 k-points, spin-polarised): from 9 s (bands at 1 k-point) to 19 s (bands at 320 k-points) on 16 vCPUs (AMD EPYC), summing to 86 s.", "BoltzTraP2, band interpolation and Boltzmann transport (8 atoms, 10 bands, 629 irreducible k-points): 12 s on 4 vCPUs (AMD EPYC).", "Together these used 24 vCPU-minutes."]}}